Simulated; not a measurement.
{"formula": "Sm4GaSbS9", "space_group": "Aea2", "property": "relaxed structure and ground state", "method": {"name": "r²SCAN+rVV10", "program": "our DFT code", "spin_orbit_shift_from": {"band gap": "r²SCAN+SOC in VASP"}, "in_general": "The crystal is relaxed with density functional theory in our DFT code, a plane-wave PAW code, using r²SCAN+rVV10, with spin. That is r²SCAN, a meta-GGA functional, with the nonlocal rVV10 term for dispersion forces. DFT starts from a learned potential's guess (PET-MAD or PET-OMat) where that lies near the starting structure, and from the starting structure too where the guess goes far. A few collinear magnetic orders are tried wherever a moment survives, and the relaxation keeps the starting symmetry unless such an order lowers it. All this is at 0 K, for perfectly ordered crystals, without zero-point energy, spin–orbit coupling or a Hubbard U.", "caveats": ["Sm's empty 4f level may really lie below the conduction band, and narrow the gap.", "Holding 4f in the core leaves false steps in formation energy. Beyond La's own error against measurement, our sesquioxides in plain r²SCAN are bound too weakly by 0.4 eV for each Pr, 0.25 for Nd and 0.1 for Sm, and too strongly by up to 0.1 for Tb to Er and 0.2 for Tm.", "The steps are smaller in alloys. The energy above competing phases mostly cancels these steps. A frozen 4f shell overstates the lanthanides' contraction. In our r²SCAN tests against measured cells, insulators' volumes were typically 2% too large with Pr or Nd and 1 to 2% too small with Dy to Tm, against 0.5% too large with Y, La or Lu.", "Our PAW files hold the 4f electrons of Sm in the core, as those of a trivalent ion, so its 4f moments and levels are left out unless a method treats that shell by name."]}, "notes": ["Sm is calculated as trivalent, with its 4f electrons held in the core, so their moment and levels are left out. Its PAW file is pslibrary's, regenerated by Quantum ESPRESSO 7.5's atomic code with an added f projector that was set by agreement with VASP.", "Holding 4f in the core leaves false steps in formation energy. Beyond La's own error against measurement, our sesquioxides in plain r²SCAN are bound too weakly by 0.4 eV for each Pr, 0.25 for Nd and 0.1 for Sm, and too strongly by up to 0.1 for Tb to Er and 0.2 for Tm. Gd's and Lu's, with 4f in the valence, are 0.15 and 0.2 too weak on that scale. The steps are smaller in alloys. The energy above competing phases mostly cancels these steps. A frozen 4f shell overstates the lanthanides' contraction. In our r²SCAN tests against measured cells, insulators' volumes were typically 2% too large with Pr or Nd and 1 to 2% too small with Dy to Tm, against 0.5% too large with Y, La or Lu. Sm's empty 4f level may really lie below the conduction band, and narrow the gap."], "structure": {"cell": {"a": 13.647, "b": 14.004, "c": 14.218}, "sites": [["Sm", "8b", 0.1011, 0.1729, 0], ["Sm", "8b", 0.1036, 0.1104, 0.4482], ["Sm", "8b", 0.182, 0.1665, 0.7173], ["Sm", "8b", 0.1849, 0.391, 0.4899], ["Ga", "8b", 0.0922, 0.3959, 0.2267], ["Sb", "8b", 0.1136, 0.4215, 0.7608], ["S", "4a", 0, 0, 0.0071], ["S", "4a", 0, 0, 0.6362], ["S", "8b", 0.0063, 0.1934, 0.8212], ["S", "8b", 0.0677, 0.2526, 0.5754], ["S", "8b", 0.0802, 0.0935, 0.2501], ["S", "8b", 0.1004, 0.4089, 0.933], ["S", "8b", 0.1893, 0.3033, 0.1321], ["S", "8b", 0.1986, 0.4876, 0.3134], ["S", "8b", 0.2449, 0.2338, 0.3841], ["S", "8b", 0.2483, 0.0575, 0.07]], "relaxed_in": "r²SCAN+rVV10", "starting_structure": "a measured one from the Crystallography Open Database", "before_relaxation": {"space_group": "Aea2", "cell": {"a": 13.64, "b": 13.983, "c": 14.166}, "sites": [["Sm", "8b", 0.101, 0.1722, 0], ["Sm", "8b", 0.1038, 0.1119, 0.4441], ["Sm", "8b", 0.1811, 0.1655, 0.7157], ["Sm", "8b", 0.1855, 0.391, 0.4881], ["Ga", "8b", 0.0925, 0.395, 0.2263], ["Sb", "8b", 0.1131, 0.421, 0.7585], ["S", "4a", 0, 0, 0.0058], ["S", "4a", 0, 0, 0.6374], ["S", "8b", 0.0054, 0.195, 0.8206], ["S", "8b", 0.068, 0.2527, 0.5737], ["S", "8b", 0.0819, 0.0933, 0.2454], ["S", "8b", 0.0998, 0.4109, 0.9306], ["S", "8b", 0.1901, 0.3033, 0.1315], ["S", "8b", 0.1982, 0.4878, 0.3125], ["S", "8b", 0.2464, 0.2344, 0.3826], ["S", "8b", 0.2498, 0.0571, 0.0682]]}}, "values": {"volume_Å3_per_atom": 22.64, "density_g_per_cm3": 5.29, "band_gap_eV": 2.53, "least_direct_gap_eV": 2.57, "band_gap_with_spin_orbit_eV": 2.47, "magnetic_order_without_4f_moments": "none"}, "measured": ["Measured at an unlisted temperature: a = 13.640 Å, b = 13.983 Å and c = 14.166 Å (Chen et al., Journal of the American Chemical Society, 2011; COD 4105840). The relaxed volume is 0.6% larger. In the measured cell, the relaxed fractional coordinates put every atom within 0.05 Å of its measured place."], "notes_on_the_results": {"notes": ["Relaxed Sm₄GaSbS₉: space group Aea2, 60 atoms in the primitive cell, 22.64 Å³ per atom, 5.29 g/cm³", "Neighbours: Sm1 has 7 S (6 at 2.75 to 2.88 and 1 at 3.44 Å) [1 more S at 3.74 Å]. Sm2 and Sm3 have 8 S (6 at 2.73 to 2.87 and 2 at 3.40 to 3.61 Å) [more S from 3.73 Å]. Sm4 has 8 S (7 at 2.74 to 3.05 and 1 at 3.74 Å). Ga has 4 S at 2.27 to 2.32 Å [GaS₄ tetrahedron, angles 105 to 112°]. Sb has 4 S (2 at 2.46, 1 at 2.66 and 1 at 2.83 Å) [SbS₄, all to one side, with angles of 80 to 161°]. S1 has 4 Sm (2 at 2.79 and 2 at 2.96 Å). S2 has 2 Ga at 2.32 Å (112° apart) and 4 Sm (2 at 3.40 and 2 at 3.60 Å). S3 has 1 Ga at 2.27 Å and 4 Sm (2 at 2.84 to 2.87 and 2 at 3.61 to 3.74 Å). S4, S9 and S10 have 4 Sm at 2.73 to 2.82 Å. S5 has 2 Sb at 2.46 and 2.66 Å and 2 Sm at 2.85 and 3.43 Å. S6 has 1 Sb at 2.46 Å and 4 Sm (3 at 2.81 to 3.05 and 1 at 3.44 Å). S7 has 1 Ga at 2.29 Å and 3 Sm (1 at 2.87, 1 at 2.88 and 1 at 2.92 Å). S8 has 1 Ga at 2.30 Å, 1 Sb at 2.83 Å and 2 Sm at 2.86 Å. The shortest Sm–Sb distance is 3.74 Å, Sb–Sb 3.80 Å, Sm–Ga 3.84 Å and Ga–Ga 3.85 Å.", "Formation energy: −1.837 eV per atom, from rhombohedral Sm (space group R-3m), α-Ga (space group Cmce), rhombohedral Sb (space group R-3m) and orthorhombic S₈ (space group Fddd).", "Magnetism: no moments survive from a start with parallel spins. Sm's 4f moment is left out, since its 4f electrons are held in the core.", "Band gap (r²SCAN+rVV10): 2.53 eV, indirect, from a point near k = (0.34, 0, 0) to the zone-boundary point k = (0, 0, 1). The least direct gap is 2.57 eV, at a point near k = (0.27, 0, 0.02). Here k is in the reciprocal axes of the conventional cell.", "Band gap in VASP's r²SCAN, with spin–orbit coupling: 2.49 eV, against 2.55 eV without it. The same change would take the gap in our DFT code's r²SCAN+rVV10 to 2.47 eV, and its least direct gap to 2.50.", "In VASP's r²SCAN the coupling raises the formation energy by 0.007 eV per atom, which would take the value in our DFT code's r²SCAN+rVV10 to −1.830."]}, "run_times": {"this_calculation": ["The learned potential PET-OMat, first guess at the structure, which DFT may not use (60 atoms): 10 s on 4 vCPUs (AMD EPYC).", "Our DFT code, r²SCAN+rVV10 single point, 2 runs (60 atoms): 32 s (32 k-points) and 41 s (8 k-points, spin-polarised) on 16 vCPUs.", "Our DFT code, r²SCAN+rVV10 relaxation (60 atoms, 8 k-points, 6 steps): 80 s on 16 vCPUs (Intel Xeon).", "Our DFT code, r²SCAN+rVV10 single point with band energies, 4 runs (60 atoms, 8 k-points): from 54 s to 3.1 min (both of those: bands at 26 k-points) on 16 vCPUs, summing to 7.0 min."]}}